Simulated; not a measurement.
{"formula": "Cr3BO6", "space_group": "Pnma", "property": "infrared spectrum", "method": {"name": "r²SCAN+U (U = 1 eV on Cr), from the harmonic vibrations at Γ and the Born charges, with those charges from Berry phases, and with the electronic permittivity in HSE06", "program": "dft", "known_error": "In our tests of r²SCAN on 200 measured infrared and Raman lines of 41 crystals, half of the frequencies were within 1.6% and nine in ten within 7%, soft ones worst, but no intensity was compared with a measurement; none of those tests was on a magnet."}, "notes": ["In our tests HSE06's electronic permittivity was 5% below the measured one in MnO, and 7 to 25% below PBEsol+U's in four oxides.", "By symmetry, the optical modes are 17Ag + 13B1g + 17B2g + 13B3g, seen in Raman spectra alone; 16B1u + 12B2u + 16B3u, seen in infrared spectra alone; and 13Au, seen in neither.", "Only a few kinds of bond are examined in naming a mode's motion, so it may also stretch others.", "The magnetic order has less symmetry than the atoms, and the modes are averaged over its domains, so any splitting that it causes is left out.", "The lines are at their harmonic, transverse frequencies. Stability away from Γ wasn't calculated. Intensities are areas, averaged over directions and for a mole of the formula as it's written. A relative one has the largest as 100, and is null where symmetry forbids the line. Brackets give the direction of the field that is absorbed. Only the main shares of the kinetic energy are given.", "The remaining notes are on the crystal's structure and ground state.", "In our tests on oxides, the gap in r²SCAN with a U missed measured ones by 0.5 eV on average, and was about as often too wide as too narrow.", "r²SCAN+U can choose the wrong magnetic order, or give one to a crystal that really has none."], "caution": "Some of these results are doubtful; see the notes after them.", "values": {"infrared_active_lines": 44, "strongest_line_cm-1": 1013, "its_intensity_km_per_mol": 1250, "total_intensity_km_per_mol": 8126, "highest_polar_longitudinal_frequency_cm-1": 1110, "lines": [{"frequency_cm-1": 142, "symmetry": "B3g", "relative_intensity": null, "raman_active": true, "kinetic_energy": "Cr 59%, O 35%"}, {"frequency_cm-1": 156, "symmetry": "Ag", "relative_intensity": null, "raman_active": true, "kinetic_energy": "Cr 61%, O 34%"}, {"frequency_cm-1": 169, "symmetry": "Au", "relative_intensity": null, "raman_active": false, "kinetic_energy": "Cr 68%, O 32%"}, {"frequency_cm-1": 182, "symmetry": "Au", "relative_intensity": null, "raman_active": false, "kinetic_energy": "Cr 52%, O 46%"}, {"frequency_cm-1": 184, "symmetry": "B3u (∥ a)", "relative_intensity": 0, "raman_active": false, "kinetic_energy": "Cr 73%, O 27%"}, {"frequency_cm-1": 187, "symmetry": "Ag", "relative_intensity": null, "raman_active": true, "kinetic_energy": "Cr 59%, O 35%"}, {"frequency_cm-1": 189, "symmetry": "B2u (∥ b)", "relative_intensity": 0, "raman_active": false, "kinetic_energy": "Cr 64%, O 36%"}, {"frequency_cm-1": 206, "symmetry": "B2g", "relative_intensity": null, "raman_active": true, "kinetic_energy": "Cr 60%, O 35%"}, {"frequency_cm-1": 208, "symmetry": "Au", "relative_intensity": null, "raman_active": false, "kinetic_energy": "Cr 66%, O 33%"}, {"frequency_cm-1": 213, "symmetry": "B1u (∥ c)", "relative_intensity": 0, "raman_active": false, "kinetic_energy": "Cr 61%, O 36%"}, {"frequency_cm-1": 223, "symmetry": "B1g", "relative_intensity": null, "raman_active": true, "kinetic_energy": "Cr 82%, O 17%"}, {"frequency_cm-1": 226, "symmetry": "B3g", "relative_intensity": null, "raman_active": true, "kinetic_energy": "Cr 81%, O 19%"}, {"frequency_cm-1": 232, "symmetry": "B1g", "relative_intensity": null, "raman_active": true, "kinetic_energy": "Cr 70%, O 29%"}, {"frequency_cm-1": 235, "symmetry": "B2g", "relative_intensity": null, "raman_active": true, "kinetic_energy": "Cr 87%"}, {"frequency_cm-1": 239, "symmetry": "B2u (∥ b)", "relative_intensity": 0, "raman_active": false, "kinetic_energy": "Cr 51%, O 49%"}, {"frequency_cm-1": 260, "symmetry": "B2g", "relative_intensity": null, "raman_active": true, "kinetic_energy": "Cr 71%, O 26%"}, {"frequency_cm-1": 260, "symmetry": "B1u (∥ c)", "relative_intensity": 0, "raman_active": false, "kinetic_energy": "Cr 60%, O 38%"}, {"frequency_cm-1": 266, "symmetry": "B3g", "relative_intensity": null, "raman_active": true, "kinetic_energy": "Cr 74%, O 24%"}, {"frequency_cm-1": 267, "symmetry": "Ag", "relative_intensity": null, "raman_active": true, "kinetic_energy": "Cr 92%"}, {"frequency_cm-1": 268, "symmetry": "B3u (∥ a)", "relative_intensity": 0, "raman_active": false, "kinetic_energy": "Cr 54%, O 41%"}, {"frequency_cm-1": 280, "symmetry": "B1g", "relative_intensity": null, "raman_active": true, "kinetic_energy": "Cr 71%, O 29%"}, {"frequency_cm-1": 283, "symmetry": "B3g", "relative_intensity": null, "raman_active": true, "kinetic_energy": "O 65%, Cr 35%"}, {"frequency_cm-1": 286, "symmetry": "B1u (∥ c)", "relative_intensity": 2, "raman_active": false, "kinetic_energy": "Cr 75%, O 23%"}, {"frequency_cm-1": 287, "symmetry": "B2u (∥ b)", "relative_intensity": 0, "raman_active": false, "kinetic_energy": "Cr 53%, O 42%"}, {"frequency_cm-1": 288, "symmetry": "B2g", "relative_intensity": null, "raman_active": true, "kinetic_energy": "Cr 68%, O 28%"}, {"frequency_cm-1": 301, "symmetry": "Au", "relative_intensity": null, "raman_active": false, "kinetic_energy": "Cr 51%, O 49%"}, {"frequency_cm-1": 306, "symmetry": "Ag", "relative_intensity": null, "raman_active": true, "kinetic_energy": "Cr 80%, O 16%"}, {"frequency_cm-1": 307, "symmetry": "B3u (∥ a)", "relative_intensity": 1, "raman_active": false, "kinetic_energy": "Cr 76%, O 22%"}, {"frequency_cm-1": 323, "symmetry": "B3u (∥ a)", "relative_intensity": 0, "raman_active": false, "kinetic_energy": "Cr 57%, O 37%"}, {"frequency_cm-1": 324, "symmetry": "B1g", "relative_intensity": null, "raman_active": true, "kinetic_energy": "Cr 56%, O 42%"}, {"frequency_cm-1": 333, "symmetry": "B1u (∥ c)", "relative_intensity": 0, "raman_active": false, "kinetic_energy": "Cr 65%, O 33%"}, {"frequency_cm-1": 341, "symmetry": "B1g", "relative_intensity": null, "raman_active": true, "kinetic_energy": "O 67%, Cr 22%"}, {"frequency_cm-1": 347, "symmetry": "B3u (∥ a)", "relative_intensity": 0, "raman_active": false, "kinetic_energy": "O 50%, Cr 49%"}, {"frequency_cm-1": 349, "symmetry": "Ag", "relative_intensity": null, "raman_active": true, "kinetic_energy": "O 76%, Cr 23%"}, {"frequency_cm-1": 366, "symmetry": "B2g", "relative_intensity": null, "raman_active": true, "kinetic_energy": "O 66%, Cr 33%"}, {"frequency_cm-1": 370, "symmetry": "Ag", "relative_intensity": null, "raman_active": true, "kinetic_energy": "O 51%, Cr 42%", "motion": "stretches Cr–O"}, {"frequency_cm-1": 371, "symmetry": "B2u (∥ b)", "relative_intensity": 0, "raman_active": false, "kinetic_energy": "Cr 82%, O 18%"}, {"frequency_cm-1": 372, "symmetry": "B1u (∥ c)", "relative_intensity": 14, "raman_active": false, "kinetic_energy": "Cr 77%, O 19%"}, {"frequency_cm-1": 373, "symmetry": "Au", "relative_intensity": null, "raman_active": false, "kinetic_energy": "Cr 79%, O 20%"}, {"frequency_cm-1": 373, "symmetry": "B2g", "relative_intensity": null, "raman_active": true, "kinetic_energy": "Cr 64%, O 32%"}, {"frequency_cm-1": 377, "symmetry": "B1u (∥ c)", "relative_intensity": 6, "raman_active": false, "kinetic_energy": "O 68%, Cr 23%"}, {"frequency_cm-1": 387, "symmetry": "Au", "relative_intensity": null, "raman_active": false, "kinetic_energy": "O 64%, Cr 24%", "motion": "shifts BO₄ groups"}, {"frequency_cm-1": 396, "symmetry": "B3g", "relative_intensity": null, "raman_active": true, "kinetic_energy": "O 59%, Cr 36%"}, {"frequency_cm-1": 405, "symmetry": "B1g", "relative_intensity": null, "raman_active": true, "kinetic_energy": "O 89%", "motion": "turns BO₄ groups"}, {"frequency_cm-1": 408, "symmetry": "B3u (∥ a)", "relative_intensity": 47, "raman_active": false, "kinetic_energy": "O 55%, Cr 35%", "motion": "shifts BO₄ groups"}, {"frequency_cm-1": 409, "symmetry": "B2u (∥ b)", "relative_intensity": 29, "raman_active": false, "kinetic_energy": "O 78%, Cr 19%"}, {"frequency_cm-1": 415, "symmetry": "Au", "relative_intensity": null, "raman_active": false, "kinetic_energy": "O 80%, Cr 19%", "motion": "turns BO₄ groups"}, {"frequency_cm-1": 417, "symmetry": "B3g", "relative_intensity": null, "raman_active": true, "kinetic_energy": "O 92%", "motion": "turns BO₄ groups"}, {"frequency_cm-1": 422, "symmetry": "Ag", "relative_intensity": null, "raman_active": true, "kinetic_energy": "Cr 63%, O 36%"}, {"frequency_cm-1": 427, "symmetry": "B2u (∥ b)", "relative_intensity": 11, "raman_active": false, "kinetic_energy": "O 81%, Cr 19%", "motion": "turns BO₄ groups"}, {"frequency_cm-1": 440, "symmetry": "B1u (∥ c)", "relative_intensity": 33, "raman_active": false, "kinetic_energy": "O 68%, Cr 27%", "motion": "stretches Cr–O"}, {"frequency_cm-1": 441, "symmetry": "B2g", "relative_intensity": null, "raman_active": true, "kinetic_energy": "O 65%, Cr 30%"}, {"frequency_cm-1": 449, "symmetry": "B3g", "relative_intensity": null, "raman_active": true, "kinetic_energy": "Cr 51%, O 49%", "motion": "stretches Cr–O"}, {"frequency_cm-1": 452, "symmetry": "B2g", "relative_intensity": null, "raman_active": true, "kinetic_energy": "O 79%, Cr 17%", "motion": "turns BO₄ groups"}, {"frequency_cm-1": 452, "symmetry": "B1g", "relative_intensity": null, "raman_active": true, "kinetic_energy": "O 64%, Cr 34%", "motion": "stretches Cr–O"}, {"frequency_cm-1": 453, "symmetry": "Ag", "relative_intensity": null, "raman_active": true, "kinetic_energy": "O 50%, Cr 46%", "motion": "stretches Cr–O"}, {"frequency_cm-1": 459, "symmetry": "B3u (∥ a)", "relative_intensity": 0, "raman_active": false, "kinetic_energy": "O 60%, Cr 37%", "motion": "stretches Cr–O"}, {"frequency_cm-1": 474, "symmetry": "B2u (∥ b)", "relative_intensity": 25, "raman_active": false, "kinetic_energy": "O 82%, Cr 15%", "motion": "stretches Cr–O"}, {"frequency_cm-1": 481, "symmetry": "Au", "relative_intensity": null, "raman_active": false, "kinetic_energy": "O 96%", "motion": "turns BO₄ groups"}, {"frequency_cm-1": 484, "symmetry": "B3u (∥ a)", "relative_intensity": 1, "raman_active": false, "kinetic_energy": "O 86%", "motion": "turns BO₄ groups"}, {"frequency_cm-1": 485, "symmetry": "B1u (∥ c)", "relative_intensity": 11, "raman_active": false, "kinetic_energy": "O 87%", "motion": "stretches Cr–O"}, {"frequency_cm-1": 485, "symmetry": "Ag", "relative_intensity": null, "raman_active": true, "kinetic_energy": "O 96%", "motion": "turns BO₄ groups"}, {"frequency_cm-1": 488, "symmetry": "B3g", "relative_intensity": null, "raman_active": true, "kinetic_energy": "O 68%, Cr 30%", "motion": "stretches Cr–O"}, {"frequency_cm-1": 490, "symmetry": "B1g", "relative_intensity": null, "raman_active": true, "kinetic_energy": "O 70%, Cr 20%"}, {"frequency_cm-1": 498, "symmetry": "B2g", "relative_intensity": null, "raman_active": true, "kinetic_energy": "O 51%, Cr 33%, B 16%", "motion": "stretches Cr–O"}, {"frequency_cm-1": 531, "symmetry": "B1g", "relative_intensity": null, "raman_active": true, "kinetic_energy": "O 82%, Cr 17%", "motion": "stretches Cr–O"}, {"frequency_cm-1": 534, "symmetry": "B2g", "relative_intensity": null, "raman_active": true, "kinetic_energy": "O 91%", "motion": "stretches Cr–O"}, {"frequency_cm-1": 536, "symmetry": "Ag", "relative_intensity": null, "raman_active": true, "kinetic_energy": "O 85%", "motion": "stretches Cr–O"}, {"frequency_cm-1": 540, "symmetry": "B3u (∥ a)", "relative_intensity": 2, "raman_active": false, "kinetic_energy": "O 88%", "motion": "bends BO₄ groups"}, {"frequency_cm-1": 543, "symmetry": "B3g", "relative_intensity": null, "raman_active": true, "kinetic_energy": "O 87%", "motion": "stretches Cr–O"}, {"frequency_cm-1": 546, "symmetry": "B1u (∥ c)", "relative_intensity": 0, "raman_active": false, "kinetic_energy": "O 95%", "motion": "bends BO₄ groups"}, {"frequency_cm-1": 546, "symmetry": "Au", "relative_intensity": null, "raman_active": false, "kinetic_energy": "O 94%", "motion": "bends BO₄ groups"}, {"frequency_cm-1": 550, "symmetry": "B2u (∥ b)", "relative_intensity": 0, "raman_active": false, "kinetic_energy": "O 92%", "motion": "bends BO₄ groups"}, {"frequency_cm-1": 560, "symmetry": "B3g", "relative_intensity": null, "raman_active": true, "kinetic_energy": "O 98%", "motion": "bends BO₄ groups"}, {"frequency_cm-1": 560, "symmetry": "B1g", "relative_intensity": null, "raman_active": true, "kinetic_energy": "O 97%", "motion": "stretches Cr–O"}, {"frequency_cm-1": 565, "symmetry": "Ag", "relative_intensity": null, "raman_active": true, "kinetic_energy": "O 89%", "motion": "stretches Cr–O"}, {"frequency_cm-1": 568, "symmetry": "B2g", "relative_intensity": null, "raman_active": true, "kinetic_energy": "O 87%", "motion": "stretches Cr–O"}, {"frequency_cm-1": 595, "symmetry": "B2u (∥ b)", "relative_intensity": 18, "raman_active": false, "kinetic_energy": "O 84%, Cr 15%", "motion": "stretches Cr–O"}, {"frequency_cm-1": 605, "symmetry": "Au", "relative_intensity": null, "raman_active": false, "kinetic_energy": "O 76%", "motion": "stretches Cr–O"}, {"frequency_cm-1": 613, "symmetry": "B3u (∥ a)", "relative_intensity": 53, "raman_active": false, "kinetic_energy": "O 83%, Cr 15%", "motion": "stretches Cr–O"}, {"frequency_cm-1": 616, "symmetry": "B1u (∥ c)", "relative_intensity": 0, "raman_active": false, "kinetic_energy": "O 94%", "motion": "bends BO₄ groups"}, {"frequency_cm-1": 621, "symmetry": "B2g", "relative_intensity": null, "raman_active": true, "kinetic_energy": "O 97%", "motion": "bends BO₄ groups"}, {"frequency_cm-1": 632, "symmetry": "Ag", "relative_intensity": null, "raman_active": true, "kinetic_energy": "O 98%", "motion": "bends BO₄ groups"}, {"frequency_cm-1": 634, "symmetry": "B1g", "relative_intensity": null, "raman_active": true, "kinetic_energy": "O 95%", "motion": "bends BO₄ groups"}, {"frequency_cm-1": 635, "symmetry": "B3u (∥ a)", "relative_intensity": 21, "raman_active": false, "kinetic_energy": "O 94%", "motion": "stretches Cr–O"}, {"frequency_cm-1": 638, "symmetry": "Au", "relative_intensity": null, "raman_active": false, "kinetic_energy": "O 95%", "motion": "bends BO₄ groups"}, {"frequency_cm-1": 662, "symmetry": "B3g", "relative_intensity": null, "raman_active": true, "kinetic_energy": "O 90%", "motion": "bends BO₄ groups"}, {"frequency_cm-1": 671, "symmetry": "B2u (∥ b)", "relative_intensity": 20, "raman_active": false, "kinetic_energy": "O 92%", "motion": "stretches Cr–O"}, {"frequency_cm-1": 675, "symmetry": "Au", "relative_intensity": null, "raman_active": false, "kinetic_energy": "O 87%", "motion": "stretches Cr–O"}, {"frequency_cm-1": 685, "symmetry": "B2u (∥ b)", "relative_intensity": 24, "raman_active": false, "kinetic_energy": "O 90%", "motion": "stretches Cr–O"}, {"frequency_cm-1": 687, "symmetry": "B1u (∥ c)", "relative_intensity": 30, "raman_active": false, "kinetic_energy": "O 86%", "motion": "stretches Cr–O"}, {"frequency_cm-1": 706, "symmetry": "B1u (∥ c)", "relative_intensity": 35, "raman_active": false, "kinetic_energy": "O 74%, Cr 15%", "motion": "stretches Cr–O"}, {"frequency_cm-1": 714, "symmetry": "B2g", "relative_intensity": null, "raman_active": true, "kinetic_energy": "O 90%", "motion": "stretches Cr–O"}, {"frequency_cm-1": 722, "symmetry": "B1g", "relative_intensity": null, "raman_active": true, "kinetic_energy": "O 86%", "motion": "stretches Cr–O"}, {"frequency_cm-1": 733, "symmetry": "Ag", "relative_intensity": null, "raman_active": true, "kinetic_energy": "O 92%", "motion": "bends BO₄ groups"}, {"frequency_cm-1": 736, "symmetry": "B3g", "relative_intensity": null, "raman_active": true, "kinetic_energy": "O 91%", "motion": "stretches Cr–O"}, {"frequency_cm-1": 740, "symmetry": "B1u (∥ c)", "relative_intensity": 0, "raman_active": false, "kinetic_energy": "O 90%", "motion": "bends BO₄ groups"}, {"frequency_cm-1": 743, "symmetry": "B3u (∥ a)", "relative_intensity": 3, "raman_active": false, "kinetic_energy": "O 92%", "motion": "stretches Cr–O"}, {"frequency_cm-1": 746, "symmetry": "B3u (∥ a)", "relative_intensity": 0, "raman_active": false, "kinetic_energy": "O 86%", "motion": "bends BO₄ groups"}, {"frequency_cm-1": 748, "symmetry": "Ag", "relative_intensity": null, "raman_active": true, "kinetic_energy": "O 95%", "motion": "stretches Cr–O"}, {"frequency_cm-1": 768, "symmetry": "B2g", "relative_intensity": null, "raman_active": true, "kinetic_energy": "O 92%", "motion": "stretches Cr–O"}, {"frequency_cm-1": 809, "symmetry": "Ag", "relative_intensity": null, "raman_active": true, "kinetic_energy": "O 96%", "motion": "stretches B–O"}, {"frequency_cm-1": 811, "symmetry": "B1u (∥ c)", "relative_intensity": 1, "raman_active": false, "kinetic_energy": "O 93%", "motion": "stretches B–O"}, {"frequency_cm-1": 813, "symmetry": "B3u (∥ a)", "relative_intensity": 22, "raman_active": false, "kinetic_energy": "O 72%, B 27%", "motion": "stretches B–O"}, {"frequency_cm-1": 831, "symmetry": "Ag", "relative_intensity": null, "raman_active": true, "kinetic_energy": "B 75%, O 22%", "motion": "stretches B–O antisymmetrically"}, {"frequency_cm-1": 832, "symmetry": "B2g", "relative_intensity": null, "raman_active": true, "kinetic_energy": "O 94%", "motion": "stretches B–O symmetrically"}, {"frequency_cm-1": 834, "symmetry": "B2u (∥ b)", "relative_intensity": 85, "raman_active": false, "kinetic_energy": "B 78%, O 20%", "motion": "stretches B–O antisymmetrically"}, {"frequency_cm-1": 837, "symmetry": "B3g", "relative_intensity": null, "raman_active": true, "kinetic_energy": "B 76%, O 22%", "motion": "stretches B–O antisymmetrically"}, {"frequency_cm-1": 857, "symmetry": "B3u (∥ a)", "relative_intensity": 51, "raman_active": false, "kinetic_energy": "O 51%, B 46%", "motion": "stretches B–O antisymmetrically"}, {"frequency_cm-1": 879, "symmetry": "B1u (∥ c)", "relative_intensity": 0, "raman_active": false, "kinetic_energy": "B 57%, O 37%", "motion": "stretches B–O antisymmetrically"}, {"frequency_cm-1": 893, "symmetry": "Au", "relative_intensity": null, "raman_active": false, "kinetic_energy": "B 70%, O 27%", "motion": "stretches B–O antisymmetrically"}, {"frequency_cm-1": 915, "symmetry": "B2g", "relative_intensity": null, "raman_active": true, "kinetic_energy": "B 62%, O 34%", "motion": "stretches B–O antisymmetrically"}, {"frequency_cm-1": 917, "symmetry": "B1g", "relative_intensity": null, "raman_active": true, "kinetic_energy": "B 65%, O 31%", "motion": "stretches B–O antisymmetrically"}, {"frequency_cm-1": 1007, "symmetry": "Ag", "relative_intensity": null, "raman_active": true, "kinetic_energy": "B 79%, O 21%", "motion": "stretches B–O antisymmetrically"}, {"frequency_cm-1": 1012, "symmetry": "B3u (∥ a)", "relative_intensity": 0, "raman_active": false, "kinetic_energy": "B 79%, O 20%", "motion": "stretches B–O antisymmetrically"}, {"frequency_cm-1": 1013, "symmetry": "B1u (∥ c)", "relative_intensity": 100, "raman_active": false, "kinetic_energy": "B 78%, O 21%", "motion": "stretches B–O antisymmetrically"}, {"frequency_cm-1": 1016, "symmetry": "B2g", "relative_intensity": null, "raman_active": true, "kinetic_energy": "B 79%, O 21%", "motion": "stretches B–O antisymmetrically"}]}, "structure": {"cell": {"a": 9.891, "b": 8.406, "c": 4.426}, "sites": [["Cr", "4c", 0.0954, 0.25, 0.0228], ["Cr", "8d", 0.1282, 0.5695, 0.5016], ["B", "4c", 0.2787, 0.25, 0.5793], ["O", "4c", 0.2769, 0.25, 0.2535], ["O", "4c", 0.4186, 0.25, 0.7162], ["O", "8d", 0.0326, 0.0815, 0.2664], ["O", "8d", 0.2112, 0.1098, 0.7278]], "relaxed_in": "r²SCAN+U (U = 1 eV on Cr)", "starting_structure": "a measured one from the Crystallography Open Database"}, "ground_state": {"method": "r²SCAN+U", "program": "dft", "energy_above_hull_meV_per_atom": 21, "magnetic_order": "antiferromagnetic", "kind_of_order_is_decided_in_this_method": false}, "notes_on_the_results": {"notes": ["The second strongest line, at 834 cm⁻¹, is 85% as strong as the strongest, so a small error could make them change places.", "The Born charges, as means over directions and each element's atoms, are 3.18 for Cr, 2.45 for B and −2.00 for O. A line's dipole needn't follow from the mean Born charges, since their principal values run from 2.58 to 3.81 for Cr and from −2.99 to −0.95 for O.", "The remaining notes are on the crystal's structure and ground state.", "The magnetic order is undecided, since the lowest states are too close to rank with confidence.", "The gap depends on the order: in r²SCAN+U and on the same k-points, another state, with a net moment of 3.0 μB per formula unit, has a gap that is 0.14 eV narrower.", "In its magnetic order, a distortion shifts atoms by up to 0.01 Å, which is averaged out in the structure that is given."]}, "run_times": {"this_property": ["r²SCAN+U finite-difference Γ-point phonons with their ground state (40 atoms, 54 k-points, spin-polarised): 2.1 h on 16 vCPUs (AMD EPYC).", "r²SCAN+U single point with Berry-phase polarisation, 61 runs (40 atoms, 84 k-points, spin-polarised): 5.5 to 9.5 min each on 16 vCPUs, summing to 7.0 h.", "HSE06 single point (40 atoms, 16 k-points, spin-polarised): 2.1 min on 16 vCPUs (AMD EPYC).", "HSE06 DFPT permittivity and Born charges with their ground state (40 atoms, 16 k-points, spin-polarised): 33 min on 32 vCPUs (AMD EPYC).", "Together these used 163 vCPU-hours."]}}